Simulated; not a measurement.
{"formula": "Ca3In2Si3O12", "space_group": "Ia-3d", "property": "point defect", "of": {"defect": "interstitial H"}, "method": {"name": "HSE06 supercell at one k-point, with the atoms held where r²SCAN left them after a search in PBEsol, and corrected for its size", "program": "VASP 6.6.1, with our DFT code for the band gap and the permittivities, and pydefect 0.10.1 for the correction", "known_error": "Hydrogen's levels were 0.09 eV from measured ones on average in eight semiconductors, though in wide gaps it came out deep where a shallow state is also seen."}, "notes": ["Charges from +1 to −1 were calculated, in a supercell of 80 atoms whose images lie 10.7 Å apart. There, at one mean-value k-point, away from Γ, VASP relaxed ten defect structures with PBEsol, and then, with r²SCAN, the best at each charge that the defect held. A relaxation stops, often at its first step in the second functional, once it is predicted to gain under 4 meV more in the first or 8 meV in the second, and that gain is counted. One that runs out of steps may have up to 50 meV left. The size correction (after Kumagai and Oba) uses a static permittivity of 9.6.", "Only its likeliest places were calculated, so a lower one may have been missed. Only the nearest neighbours are listed, so longer bonds may be left out.", "The remaining notes are on the crystal's structure and ground state.", "The gap in r²SCAN is typically 20 to 30% too narrow, by our tests."], "caution": "Some of these results are doubtful; see the notes after them.", "values": {"host_band_gap_eV": 5.66, "stable_charges": [1, -1], "transition_levels": [{"charges": "+1/-1", "above_valence_band_eV": 4.06, "below_conduction_band_eV": 1.61}]}, "structure": {"cell": {"a": 12.331}, "sites": [["Ca", "24c", 0.125, 0, 0.25], ["In", "16a", 0, 0, 0], ["Si", "24d", 0.375, 0, 0.25], ["O", "96h", 0.0404, 0.0528, 0.6611]], "relaxed_in": "r²SCAN", "starting_structure": "a calculated one from the Materials Project"}, "ground_state": {"method": "r²SCAN", "program": "our DFT code", "energy_above_hull_meV_per_atom": 0, "magnetic_order": "none"}, "notes_on_the_results": {"notes": ["VASP then ran HSE06 on four of the defect's structures and on the perfect cell, with the atoms held. Those are the states that were stable in r²SCAN or might become so, and the hybrid hasn't tested any other charge. The valence-band top is the perfect cell's highest level, moved by r²SCAN's step from its k-point to the true top, and the gap of 5.7 eV is HSE06's by our DFT code.", "As the Fermi level rises through the gap, the defect's charge goes from +1 to −1. (+1/−1) lies 4.06 eV above the valence-band top and 1.61 eV below the conduction-band bottom. It takes more than one electron at once (negative U), and there the charge 0 lies 1.32 eV higher.", "Counting from the valence-band top, the study from r²SCAN's energies, in the same gap, has (+1/−1) at 3.99 eV.", "At a charge of +1, it has 1 O at 1.08 Å. At a charge of −1, it has 3 Ca at 2.06 Å and 6 O at 2.37 to 2.40 Å.", "HSE06 often makes so wide a gap too narrow, by a few tenths of an eV or, in the widest, by over 2 eV, so levels may lie further from one edge or both than is given, and one just inside the true gap may be missed."]}, "run_times": {"this_property": ["Our DFT code, r²SCAN single point (80 atoms, 3×3×3 k-mesh): 11 s on 16 vCPUs (AMD EPYC).", "Our DFT code, HSE06 single point (80 atoms, 2×2×2 k-mesh): 2.9 min on 32 vCPUs (AMD EPYC).", "Our DFT code, r²SCAN single point with band energies (80 atoms, 3×3×3 k-mesh, bands at 4 k-points): 12 s on 16 vCPUs (AMD EPYC).", "Our DFT code, r²SCAN DFPT Γ-point phonons, permittivity and Born charges with their ground state (80 atoms, 3×3×3 k-mesh, further k-points of its own for the field's response): 5.4 min on 16 vCPUs (AMD EPYC).", "pydefect, finite-size charge corrections, 19 runs: 2 to 3 s each on 4 vCPUs (AMD EPYC), summing to 45 s.", "Its runs, timed or not, include those on the perfect crystal, and the semilocal search for the defect's structures."]}}